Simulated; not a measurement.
{"formula": "SnSiSe4", "space_group": "P-42c", "property": "infrared spectrum", "method": {"name": "r²SCAN+rVV10, from the harmonic vibrations at Γ and the Born charges, with the response to a field in r²SCAN", "program": "dft", "known_error": "In our tests of r²SCAN on 200 measured infrared and Raman lines of 41 crystals, half of the frequencies were within 1.6% and nine in ten within 7%, soft ones worst, but no intensity was compared with a measurement."}, "notes": ["By symmetry, the optical modes are 3A1 + 4B1, seen in Raman spectra alone; 4B2 + 9E, seen in both Raman and infrared spectra; and 4A2, seen in neither.", "Only a few kinds of bond are examined in naming a mode's motion, so it may also stretch others.", "The lines are at their harmonic, transverse frequencies. Stability away from Γ wasn't calculated. Intensities are areas, averaged over directions and for a mole of the formula as it's written. A relative one has the largest as 100, and is null where symmetry forbids the line. Brackets give the direction of the field that is absorbed. Only the main shares of the kinetic energy are given.", "The values leave out spin–orbit coupling."], "caution": "The crystal's structure or ground state is in some doubt; see the notes after the results.", "values": {"infrared_active_lines": 13, "strongest_line_cm-1": 396, "its_intensity_km_per_mol": 537, "total_intensity_km_per_mol": 1524, "highest_polar_longitudinal_frequency_cm-1": 467, "lines": [{"frequency_cm-1": 55, "symmetry": "E (⊥ c)", "relative_intensity": 0, "raman_active": true, "kinetic_energy": "Se 99%", "motion": "turns SiSe₄ groups"}, {"frequency_cm-1": 61, "symmetry": "E (⊥ c)", "relative_intensity": 4, "raman_active": true, "kinetic_energy": "Se 87%", "motion": "turns SiSe₄ groups"}, {"frequency_cm-1": 65, "symmetry": "E (⊥ c)", "relative_intensity": 0, "raman_active": true, "kinetic_energy": "Se 63%, Sn 31%", "motion": "shifts SiSe₄ groups"}, {"frequency_cm-1": 69, "symmetry": "B2 (∥ c)", "relative_intensity": 6, "raman_active": true, "kinetic_energy": "Se 66%, Sn 34%"}, {"frequency_cm-1": 75, "symmetry": "A2", "relative_intensity": null, "raman_active": false, "kinetic_energy": "Se 98%", "motion": "shifts SiSe₄ groups"}, {"frequency_cm-1": 88, "symmetry": "E (⊥ c)", "relative_intensity": 1, "raman_active": true, "kinetic_energy": "Se 55%, Sn 36%"}, {"frequency_cm-1": 89, "symmetry": "B1", "relative_intensity": null, "raman_active": true, "kinetic_energy": "Se 74%, Sn 26%", "motion": "bends SiSe₄ groups"}, {"frequency_cm-1": 100, "symmetry": "A1", "relative_intensity": null, "raman_active": true, "kinetic_energy": "Se 100%", "motion": "bends SiSe₄ groups"}, {"frequency_cm-1": 109, "symmetry": "B1", "relative_intensity": null, "raman_active": true, "kinetic_energy": "Se 55%, Sn 45%"}, {"frequency_cm-1": 127, "symmetry": "A2", "relative_intensity": null, "raman_active": false, "kinetic_energy": "Se 84%, Si 16%", "motion": "bends SiSe₄ groups"}, {"frequency_cm-1": 143, "symmetry": "E (⊥ c)", "relative_intensity": 0, "raman_active": true, "kinetic_energy": "Se 83%", "motion": "bends SiSe₄ groups"}, {"frequency_cm-1": 151, "symmetry": "B2 (∥ c)", "relative_intensity": 0, "raman_active": true, "kinetic_energy": "Se 85%", "motion": "bends SiSe₄ groups"}, {"frequency_cm-1": 176, "symmetry": "A2", "relative_intensity": null, "raman_active": false, "kinetic_energy": "Se 100%", "motion": "turns SiSe₄ groups"}, {"frequency_cm-1": 194, "symmetry": "A1", "relative_intensity": null, "raman_active": true, "kinetic_energy": "Se 100%", "motion": "bends SiSe₄ groups"}, {"frequency_cm-1": 205, "symmetry": "B2 (∥ c)", "relative_intensity": 31, "raman_active": true, "kinetic_energy": "Se 64%, Sn 36%", "motion": "stretches Sn–Se"}, {"frequency_cm-1": 217, "symmetry": "B1", "relative_intensity": null, "raman_active": true, "kinetic_energy": "Se 96%", "motion": "stretches Si–Se symmetrically"}, {"frequency_cm-1": 221, "symmetry": "A1", "relative_intensity": null, "raman_active": true, "kinetic_energy": "Se 100%", "motion": "stretches Si–Se symmetrically"}, {"frequency_cm-1": 225, "symmetry": "E (⊥ c)", "relative_intensity": 52, "raman_active": true, "kinetic_energy": "Se 52%, Sn 48%", "motion": "stretches Sn–Se"}, {"frequency_cm-1": 237, "symmetry": "B1", "relative_intensity": null, "raman_active": true, "kinetic_energy": "Se 75%, Sn 25%", "motion": "stretches Sn–Se"}, {"frequency_cm-1": 242, "symmetry": "E (⊥ c)", "relative_intensity": 14, "raman_active": true, "kinetic_energy": "Se 60%, Sn 39%", "motion": "stretches Sn–Se"}, {"frequency_cm-1": 379, "symmetry": "B2 (∥ c)", "relative_intensity": 62, "raman_active": true, "kinetic_energy": "Si 82%, Se 17%", "motion": "stretches Si–Se antisymmetrically"}, {"frequency_cm-1": 396, "symmetry": "E (⊥ c)", "relative_intensity": 100, "raman_active": true, "kinetic_energy": "Si 83%, Se 16%", "motion": "stretches Si–Se antisymmetrically"}, {"frequency_cm-1": 399, "symmetry": "A2", "relative_intensity": null, "raman_active": false, "kinetic_energy": "Si 82%, Se 18%", "motion": "stretches Si–Se antisymmetrically"}, {"frequency_cm-1": 465, "symmetry": "E (⊥ c)", "relative_intensity": 13, "raman_active": true, "kinetic_energy": "Si 83%, Se 16%", "motion": "stretches Si–Se antisymmetrically"}]}, "structure": {"cell": {"a": 5.861, "c": 9.689}, "sites": [["Sn", "2e", 0, 0, 0], ["Si", "2b", 0.5, 0, 0.25], ["Se", "8n", 0.2544, 0.2829, 0.6296]], "relaxed_in": "r²SCAN+rVV10", "starting_structure": "a calculated one from the Alexandria database"}, "ground_state": {"method": "r²SCAN+rVV10", "program": "dft", "energy_above_hull_meV_per_atom": 33, "magnetic_order": "none"}, "notes_on_the_results": {"notes": ["The Born charges, as means over directions and each element's atoms, are 3.14 for Sn, 2.72 for Si and −1.46 for Se. A line's dipole needn't follow from the mean Born charges, since their principal values run from 1.60 to 3.67 for Si and from −2.65 to −0.86 for Se.", "The remaining notes are on the crystal's structure and ground state.", "At its size, the gap in r²SCAN+rVV10 is typically 20 to 40% too narrow, by our tests, and can be under half the real one."]}, "run_times": {"this_property": ["r²SCAN+rVV10 finite-difference Γ-point phonons with their ground state (12 atoms, 128 k-points): 4.3 min on 16 vCPUs (Intel Xeon).", "r²SCAN DFPT permittivity and Born charges with their ground state (12 atoms, 128 k-points, 432-point k-mesh for the density and further k-points of its own for the field's response): 2.1 min on 16 vCPUs (Intel Xeon).", "Together these used 1.7 vCPU-hours."]}}